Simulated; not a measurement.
{"formula": "CaMg4", "space_group": "Immm", "property": "orbital make-up of the electronic states", "method": {"name": "r²SCAN, with Löwdin's projections of the states", "program": "our DFT code", "known_error": "In our tests on 61 crystals, our DFT code and VASP agreed within 0.05 eV on a centre and 1 point on a share nine times in ten, but another choice of orbitals often changes a share by 10 to 60% of itself, and typically moves a centre by 0.1 eV, or by 0.3 for an early metal's d and 0.7 for a metal's p."}, "notes": ["Our DFT code projects the states on free atoms' orbitals, made orthogonal by Löwdin's method, and our own script averages over energy, so counts and shares are approximate.", "Densities of states are of both spins, and are converged to about 5%, except beside narrow peaks and in dips. Those at the Fermi level are averaged over about 0.1 eV, so beside a steep edge they take in its tail.", "The empty d shell of Ca is projected on for the shares, and not for the counts.", "The d shell of Ca is wide enough to take in part of the neighbours' states, so its weight at the Fermi level can be too high."], "caution": "Some of these results are doubtful; see the notes after them.", "structure": {"cell": {"a": 3.485, "b": 5.179, "c": 14.591}, "sites": [["Ca", "2a", 0, 0, 0], ["Mg", "4i", 0, 0, 0.3967], ["Mg", "4j", 0.5, 0, 0.2167]], "relaxed_in": "r²SCAN", "starting_structure": "a calculated one from the Alexandria database"}, "values": {"states_at_the_fermi_level_per_eV_per_atom": 0.55, "mean_states_per_eV_per_atom_in_ranges_from_the_fermi_level": {"−1.5 to 0 eV": 0.49, "−0.3 to 0 eV": 0.57, "0 to 0.3 eV": 0.49, "0 to 1.5 eV": 0.5}, "shares_at_the_fermi_level_percent": {"Ca 3d": 33, "the rest": 67}, "states_at_the_fermi_level_per_eV_per_atom_of_its_element": {"Ca 3d": 0.89}}, "ground_state": {"method": "r²SCAN", "program": "our DFT code", "energy_above_hull_meV_per_atom": 64, "magnetic_order": "none"}, "notes_on_the_results": {"notes": ["This analysis names no shell of its elements.", "Within 1.5 eV of the Fermi level the density of states, per eV and atom and averaged over about 0.1 eV, is highest (0.58) at −0.15 eV. Within 1.5 eV of the Fermi level it is lowest (0.38) at −1.30 eV.", "The rest of the states lies in shells that aren't named, such as most elements' outer s, or in no orbital, as between the atoms. At the Fermi level it is so large that the named shells are a poor description. Most metals' empty p shells aren't projected on, so their neighbours' counts and shares take in part of that weight."]}, "run_times": {"this_property": ["Our DFT code, r²SCAN single point with density of states (5 atoms, 11×11×11 k-mesh, 19×19×19 k-mesh for the density of states): 22 s on 16 vCPUs (AMD EPYC)."]}}